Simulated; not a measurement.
{"formula": "Er2(C2O4)(HPO3)2·4H2O", "space_group": "P-1", "property": "orbital make-up of the electronic states", "method": {"name": "r²SCAN, with Löwdin's projections of the states", "program": "our DFT code", "known_error": "In our tests on 61 crystals, our DFT code and VASP agreed within 0.05 eV on a centre and 1 point on a share nine times in ten, but another choice of orbitals often changes a share by 10 to 60% of itself, and typically moves a centre by 0.1 eV, or by 0.3 for an early metal's d and 0.7 for a metal's p."}, "notes": ["Our DFT code projects the states on free atoms' orbitals, made orthogonal by Löwdin's method, and our own script averages over energy, so counts and shares are approximate.", "A shell's centre is the mean energy of the middle 80% of its filled states, over all its element's atoms, and its marks are the means around their 10% and 90% points. Its count includes its share of the bonds, so a formally empty shell has one too.", "Energies are from the valence-band top, and states are counted down to −12 eV. A shell may have gaps between its marks, so its centre is a mean and needn't be a level. Weight in a distant band can pull a mark far out, and the centre too.", "The shares of the highest filled and the lowest empty state are means over any states that are degenerate with them. Those within 0.3 eV can differ, since a flatter band nearby can outweigh that state.", "The rest of the states lies in shells that aren't named, such as most elements' outer s, or in no orbital, as between the atoms. Most metals' empty p shells aren't projected on, so their neighbours' counts and shares take in part of that weight.", "The d shell of Er is wide enough to take in part of the neighbours' states, so its weight in the filled states can be too high.", "The remaining notes are on the crystal's structure and ground state.", "Er is calculated as trivalent, with its 4f electrons held in the core, so their moment and levels are left out. Its PAW file is pslibrary's, regenerated with an added f projector that was set by agreement with VASP.", "The gap in r²SCAN is usually too narrow, but the 4f levels that are left out, above all Pr's and Tb's, can really lie inside a wide gap, and make the real one narrower still."], "caution": "Some of these results are doubtful; see the notes after them.", "values": {"filled_shells": {"Er 5d": {"electrons_per_atom": 1.1, "centre_eV": -3.43, "lower_mark_eV": -6.7, "upper_mark_eV": -1.1}, "H 1s": {"electrons_per_atom": 0.5, "centre_eV": -5.44, "lower_mark_eV": -7.8, "upper_mark_eV": -1.0}, "C 2p": {"electrons_per_atom": 1.9, "centre_eV": -6.14, "lower_mark_eV": -10.5, "upper_mark_eV": -2.4}, "P 3p": {"electrons_per_atom": 1.4, "centre_eV": -4.99, "lower_mark_eV": -7.0, "upper_mark_eV": -3.0}, "O 2p": {"electrons_per_atom": 4.9, "centre_eV": -2.82, "lower_mark_eV": -6.7, "upper_mark_eV": -0.6}}, "shares_within_0.3_eV_of_the_valence_band_top_percent": {"O 2p": 85, "C 2p": 6, "H 1s": 2, "Er 5d": 1, "the rest": 6}, "shares_within_0.3_eV_of_the_conduction_band_bottom_percent": {"C 2p": 47, "O 2p": 45, "Er 5d": 3, "H 1s": 1, "the rest": 4}, "shares_of_the_highest_filled_state_percent": {"O 2p": 81, "C 2p": 8, "H 1s": 3, "Er 5d": 1, "the rest": 7}, "shares_of_the_lowest_empty_state_percent": {"C 2p": 46, "O 2p": 44, "Er 5d": 4, "H 1s": 1, "the rest": 5}}, "structure": {"cell": {"a": 6.395, "b": 6.801, "c": 7.5, "alpha": 110.76, "beta": 94.67, "gamma": 91}, "sites": [["Er", "2i", 0.1228, 0.2211, 0.4338], ["H", "2i", 0.1655, 0.5162, 0.8169], ["H", "2i", 0.275, 0.3202, 0.8519], ["H", "2i", 0.391, 0.7094, 0.2957], ["H", "2i", 0.5465, 0.152, 0.9314], ["H", "2i", 0.5435, 0.7628, 0.8722], ["C", "2i", 0.0646, 0.9074, 0.0011], ["P", "2i", 0.3327, 0.747, 0.4794], ["O", "2i", 0.0597, 0.7553, 0.8448], ["O", "2i", 0.1642, 0.9227, 0.1559], ["O", "2i", 0.1796, 0.5671, 0.4702], ["O", "2i", 0.1987, 0.9428, 0.5371], ["O", "2i", 0.2002, 0.3688, 0.7567], ["O", "2i", 0.4229, 0.212, 0.9926], ["O", "2i", 0.4672, 0.2289, 0.3897]], "relaxed_in": "r²SCAN", "starting_structure": "a measured one from the Crystallography Open Database"}, "ground_state": {"method": "r²SCAN", "program": "our DFT code", "energy_above_hull_meV_per_atom": 114, "magnetic_order_without_4f_moments": "none"}, "notes_on_the_results": {"notes": ["What a shell has below the lowest energy that is counted, as in the 2s bands of N, O and F, is left out, so its count can be short. That limit may run through a band here, so the marks and centres of C 2p may depend on it."]}, "run_times": {"this_property": ["Our DFT code, r²SCAN single point with density of states (30 atoms, 4×4×4 k-mesh, 648-point k-mesh for the density of states): 65 s on 16 vCPUs (AMD EPYC)."]}}